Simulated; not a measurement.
{"material": "amorphous Al₆₈Ti₂₅Hf₇ oxide", "family": "optical oxide films and glasses", "design": {"base": "Al", "second": "Ti", "second_percent": 25, "third": "Hf", "third_percent": 7, "fourth": null, "fourth_percent": 0}, "nominal_atomic_percent": {"Al": 25.56, "Hf": 2.63, "O": 62.41, "Ti": 9.4}, "method": "One cell of this glass, which learned potentials quenched from the melt and DFT then relaxed. One cell's values scatter about the glass's. Springs kept the hot anions from pairing. So fast a quench leaves more disorder than a real glass has, and the composition may really crystallise or unmix. VASP then calculated the cells in r²SCAN+rVV10 at one k-point, without spin. A cell counts as relaxed if no force is over 0.15 eV/Å. A learned potential proposes how the ions follow a strain or a field, and directions in which it slides are pinned. That can leave one cell's modulus a fifth too high. The moduli are Voigt's averages, an upper bound. Neighbours are counted within 1.32 times the cation's usual distance to its three nearest anions, and their means are over the cations. The mean bond length averages each kind of bond's median. The formation energy is from the elements' crystals and molecules, whose runs had their own cutoff and k-meshes, with no correction. The electrons' responses are plain r²SCAN's. The spectrum is of independent electrons on a finer mesh, with the empty bands raised by HSE06's shift. Tauc's line is fitted where α is 30,000 to 200,000 per cm, and no gap is given where it ends well below the cells' lowest transitions. The index is at 633 nm, from ε∞ in a finite field, with that spectrum's dispersion.", "check_against_measurements": {"summary": "Against measurements on dense films and bulk glasses of oxides and oxynitrides, this method's mean error, and its root-mean-square error in a change, were: density 1% low and 5% (45 cases); Young's modulus 18% low and 21% (29 cases); index 1% high and 3% (34 cases); dielectric constant κ 3% low and 37% (76 cases); Tauc gap 13% low and 23% (31 cases, and 1 with no value). Over amorphous materials of all sorts, they were 1% high and 2% for 50 bond lengths, and 1% high and 13% for 53 coordination numbers. No formation energy or thermal conductivity was compared.", "properties": {"density": {"bar": "met", "least_change_taken_as_resolved": "12%"}, "Young's modulus": {"bar": "missed, with an error in a change of 21% (23% among films), against a bar of 11% and 64% for predicting no change", "least_change_taken_as_resolved": "26%"}, "refractive index": {"bar": "missed, with an error in a change of 4.1% among films, against a bar of 3.5% and 19% for predicting no change", "least_change_taken_as_resolved": "7%"}, "dielectric constant κ": {"bar": "missed, with an error in a change of 37% (45% among films), against a bar of 15% and 90% for predicting no change", "least_change_taken_as_resolved": "57%"}, "Tauc gap": {"bar": "missed, with an error in a change of 23%, against a bar of 9% and 39% for predicting no change", "least_change_taken_as_resolved": "26%"}, "mean bond length": {"bar": "missed, with an error in a change of 2.7% among films, against a bar of 2% and 22% for predicting no change", "least_change_taken_as_resolved": "4%"}, "mean coordination number": {"bar": "missed, with an error in a change of 13% (15% among films), against a bar of 10% and 69% for predicting no change", "least_change_taken_as_resolved": "17%"}}}, "atoms_in_the_cell": {"Al": 26, "Hf": 2, "O": 63, "Ti": 10}, "density_g_per_cm3": 4.007, "youngs_modulus_gpa": 171.896, "mean_coordination": 5.132, "mean_bond_length_angstrom": 1.886, "formation_energy_ev_per_atom": -3.286, "bulk_modulus_gpa": 151.587, "shear_modulus_gpa": 65.559, "failures": [], "structure_from_the_learned_potential": {"cubic_cell_side_angstrom": 10.173, "positions_angstrom": {"Al": [[1.223, 7.689, 8.864], [3.689, 0.683, 4.814], [5.002, 10.102, 0.353], [6.184, 5.198, 8.859], [9.665, 7.054, 4.362], [6.1, 0.317, 3.731], [2.711, 3.525, 3.284], [3.531, 8.596, 2.736], [3.73, 7.189, 8.005], [4.31, 3.122, 0.601], [7.009, 5.816, 1.352], [0.496, 8.627, 1.794], [9.295, 3.836, 4.528], [10.147, 5.381, 2.098], [8.249, 3.49, 0.648], [4.155, 7.006, 0.718], [1.861, 8.29, 5.721], [3.064, 0.013, 7.845], [5.832, 3.705, 3.085], [2.259, 6.244, 3.592], [8.841, 7.294, 9.889], [8.053, 0.08, 0.723], [8.246, 3.527, 7.634], [7.339, 0.242, 8.243], [6.585, 6.674, 4.449], [7.38, 8.494, 2.55]], "Hf": [[4.706, 4.988, 5.947], [1.237, 5.097, 6.724]], "O": [[0.991, 6.221, 5.08], [9.213, 2.716, 3.203], [0.639, 3.445, 5.452], [7.69, 0.627, 4.838], [4.755, 8.601, 1.254], [7.095, 9.072, 7.13], [4.721, 5.817, 7.923], [4.405, 1.427, 1.1], [1.981, 1.685, 7.523], [2.115, 9.432, 1.891], [5.342, 6.962, 5.72], [6.317, 8.646, 4.242], [6.933, 4.942, 7.181], [1.176, 4.988, 8.831], [2.977, 4.154, 6.963], [7.993, 8.402, 0.843], [5.209, 3.097, 6.42], [8.862, 8.545, 3.559], [2.969, 7.245, 9.574], [8.074, 3.257, 5.643], [6.786, 6.834, 2.705], [7.694, 4.077, 9.301], [4.275, 10.095, 3.378], [8.754, 5.901, 0.937], [4.431, 1.178, 7.906], [9.831, 2.695, 8.397], [5.166, 3.581, 9.289], [9.176, 5.339, 3.633], [0.359, 7.865, 0.222], [0.504, 0.809, 4.125], [3.365, 6.818, 2.242], [9.701, 10.132, 1.753], [2.143, 7.108, 7.157], [10.071, 3.774, 0.942], [7.38, 6.721, 8.885], [2.55, 10.019, 5.912], [3.369, 10.061, 9.684], [3.289, 4.952, 4.479], [4.242, 3.768, 2.249], [8.473, 1.808, 0.844], [6.965, 4.078, 1.77], [0.946, 1.28, 10.122], [1.555, 4.772, 2.712], [6.521, 0.16, 9.759], [2.801, 7.91, 4.295], [5.946, 2.163, 3.869], [2.849, 2.2, 4.631], [8.104, 6.835, 5.43], [5.549, 5.949, 0.342], [2.819, 2.982, 9.804], [4.256, 8.749, 7.426], [1.872, 2.159, 2.191], [0.593, 7.091, 2.734], [8.908, 10.133, 9.06], [9.935, 0.756, 6.504], [9.395, 4.902, 7.032], [6.879, 10.163, 2.187], [1.406, 9.386, 8.216], [7.349, 1.827, 7.509], [9.725, 7.196, 8.221], [5.284, 0.439, 5.586], [6.046, 4.926, 4.332], [0.136, 8.486, 5.491]], "Ti": [[9.361, 9.98, 4.833], [0.226, 0.724, 8.362], [0.958, 3.405, 9.566], [3.981, 2.842, 7.984], [10.115, 1.774, 2.045], [6.716, 2.077, 5.723], [5.691, 8.812, 6.111], [8.27, 6.375, 7.243], [1.271, 1.715, 5.73], [2.501, 0.848, 0.882]]}}, "structure_relaxed_by_dft": {"cubic_cell_side_angstrom": 10.179, "positions_angstrom": {"Al": [[1.228, 7.691, 8.865], [3.697, 0.69, 4.817], [5.0, 10.102, 0.357], [6.181, 5.193, 8.866], [9.67, 7.059, 4.368], [6.11, 0.317, 3.728], [2.71, 3.53, 3.29], [3.537, 8.6, 2.744], [3.733, 7.19, 8.008], [4.307, 3.122, 0.603], [7.024, 5.828, 1.35], [0.505, 8.634, 1.793], [9.294, 3.833, 4.533], [10.15, 5.387, 2.103], [8.246, 3.492, 0.64], [4.157, 7.003, 0.721], [1.868, 8.303, 5.734], [3.066, 0.02, 7.854], [5.84, 3.711, 3.088], [2.255, 6.25, 3.593], [8.856, 7.3, 9.892], [8.06, 0.08, 0.719], [8.252, 3.529, 7.632], [7.338, 0.246, 8.25], [6.588, 6.684, 4.451], [7.397, 8.501, 2.552]], "Hf": [[4.713, 4.989, 5.954], [1.232, 5.101, 6.72]], "O": [[0.986, 6.223, 5.079], [9.219, 2.703, 3.214], [0.636, 3.439, 5.451], [7.697, 0.628, 4.844], [4.753, 8.603, 1.255], [7.094, 9.085, 7.133], [4.723, 5.815, 7.922], [4.399, 1.425, 1.095], [1.983, 1.673, 7.535], [2.121, 9.439, 1.901], [5.351, 6.971, 5.729], [6.32, 8.657, 4.248], [6.934, 4.952, 7.18], [1.165, 4.996, 8.836], [2.97, 4.155, 6.973], [8.01, 8.41, 0.842], [5.213, 3.097, 6.419], [8.87, 8.55, 3.568], [2.974, 7.246, 9.578], [8.081, 3.254, 5.657], [6.805, 6.842, 2.709], [7.694, 4.075, 9.299], [4.283, 10.102, 3.385], [8.77, 5.907, 0.938], [4.434, 1.184, 7.915], [9.845, 2.701, 8.398], [5.161, 3.588, 9.3], [9.179, 5.339, 3.637], [0.366, 7.875, 0.218], [0.521, 0.802, 4.146], [3.36, 6.82, 2.244], [9.715, 10.14, 1.755], [2.15, 7.105, 7.153], [10.062, 3.774, 0.947], [7.394, 6.716, 8.898], [2.553, 10.037, 5.912], [3.364, 10.069, 9.692], [3.284, 4.959, 4.487], [4.247, 3.76, 2.258], [8.48, 1.809, 0.833], [6.978, 4.086, 1.775], [0.944, 1.277, 10.123], [1.549, 4.772, 2.713], [6.517, 0.154, 9.765], [2.803, 7.919, 4.304], [5.966, 2.164, 3.869], [2.857, 2.209, 4.63], [8.11, 6.844, 5.433], [5.558, 5.953, 0.345], [2.815, 2.984, 9.811], [4.248, 8.758, 7.43], [1.865, 2.162, 2.183], [0.592, 7.101, 2.739], [8.911, 10.15, 9.065], [9.944, 0.758, 6.511], [9.399, 4.905, 7.029], [6.897, 10.17, 2.189], [1.411, 9.386, 8.209], [7.356, 1.83, 7.514], [9.737, 7.201, 8.218], [5.288, 0.442, 5.594], [6.047, 4.934, 4.336], [0.142, 8.493, 5.501]], "Ti": [[9.373, 9.981, 4.842], [0.234, 0.723, 8.367], [0.947, 3.418, 9.574], [3.971, 2.849, 7.993], [10.115, 1.779, 2.03], [6.716, 2.071, 5.729], [5.685, 8.815, 6.113], [8.269, 6.378, 7.25], [1.272, 1.711, 5.722], [2.496, 0.846, 0.881]]}}, "run_times": ["melt and quench on the learned potential PET-MAD-S 1.6 (with VASP's single points, to correct its pressure), 6 runs (101 to 104 atoms): 6,626 to 7,128 s each on 4 vCPUs (AMD EPYC).", "r²SCAN+rVV10 relaxation in VASP, 6 runs (101 to 104 atoms): 387 to 1,694 s each on 16 vCPUs (AMD EPYC).", "r²SCAN response to a field in VASP, 4 runs (101 to 104 atoms): 591 to 1,176 s each on 16 vCPUs (AMD EPYC, Intel Xeon).", "r²SCAN+rVV10 force constants in VASP, 4 runs (101 to 104 atoms): 443 to 758 s each on 16 vCPUs (AMD EPYC, Intel Xeon).", "r²SCAN+rVV10 elastic constants in VASP, 6 runs (101 to 104 atoms): 734 to 1,424 s each on 16 vCPUs (AMD EPYC, Intel Xeon).", "HSE06 levels in VASP, 4 runs (101 to 104 atoms): 191 to 218 s each on 16 vCPUs (AMD EPYC).", "r²SCAN optical spectrum in VASP, 4 runs (101 to 104 atoms): 440 to 710 s each on 16 vCPUs (AMD EPYC, Intel Xeon)."]}